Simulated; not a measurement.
{"step": "SiH3OCH(CH3)2* → CH3CH(CH3)O* + SiH3*", "face": "C54-TiSi₂(131)", "about": "Part of a network of reactions for the thermal atomic layer deposition of TiSi2 on itself. The slab was cut from the crystal at rev-vdW-DF2's lattice (a = 4.805, b = 8.267, c = 8.541 Å), and is 7.5 Å thick, with its lowest 50% of atoms held and Si and Ti outermost. In rev-vdW-DF2 its surface energy is 10% above that of the lowest face that was tried, (111), at chemical potentials midway between those of the film's equilibria with its two neighbouring solids. In rev-vdW-DF2's tests of this slab with Cl, CO and an adatom, a finer k-mesh than the energies' moved an energy of adsorption by up to 0.01 eV (0.8%), a wider cell (where the site was the same) by 0.008 eV (0.5%), and more held layers by 0.01 eV (0.7%), where the percentages are of those energies' mean size. By rev-vdW-DF2's static energies this ending would take up more Si even at the film's Si-poor limit, so a lone fragment here binds to a face that would probably be partly covered. The film is taken to be this form of the crystal, though it may grow in another, or be amorphous.", "method": "Plane-wave PAW DFT in our DFT code. rev-vdW-DF2 made the structures and vibrations, from starts that learned potentials proposed, and r²SCAN+rVV10, optB88-vdW and RPBE are single points on those structures. optB88-vdW is close kin to rev-vdW-DF2, so their agreement shows little, and RPBE has no dispersion, so it binds large fragments too weakly. A star marks what is adsorbed. Each fragment is alone in its cell on a clean face, where a film that grows is crowded and rough. Energies are electronic, with no zero-point energy unless they say so. The slab is Ti24Si48, with its lowest 36 atoms held, in a cell of 1.11 nm² by 25 Å, with a dipole correction. Its k-mesh is 2×2 shifted for structures and 3×3 shifted for energies, which are extrapolated from a Gaussian smearing of 0.2 eV. Each energy had a search for lower electronic states. rev-vdW-DF2's also tested for a magnet, and the other methods have spin only where it found one. Wavenumbers are with the slab held still, so by the reduced mass the stretch of a bond to one of its atoms is too low, by up to about half where that atom is much the lighter. Reactants and products are each at their lowest found, and apart, from runs that aren't among those timed here. For a metal complex that any cycle doses, a whole silane, H2, O2, O3 and N2O, that is only among the forms in which it lands from the gas. Free molecules and solids were relaxed in rev-vdW-DF2 too, in cells and meshes of their own, and each method has one cutoff for them and the slab. Atoms count as bonded within 1.22 times the sum of their covalent radii plus 0.1 Å, and hollows of different stacking aren't told apart.", "search": "The learned potential PET-MAD began 18 scans and 40 guesses with the bonds half made, and refined the lowest, which it also tried at 24 other places. Another learned potential climbed from 32 copies of the lowest tops. DFT tried 3 of the lowest paths, and a lower one may exist. Moves between sites and conformers are taken to be faster than the step. One calculator jumped between all these structures, which is the likely cause of any warning on its trajectory's energy.", "known_errors": ["Against 15 barriers of small molecules on Ru, Rh, Ir and NiAl, derived from measurements (three are those of functionals that match molecular beams, one of them RPBE), the mean absolute error was 0.41 eV (46% of the mean size) in rev-vdW-DF2, 0.50 (55%) in r²SCAN+rVV10, 0.35 (39%) in optB88-vdW and 0.16 (18%) in RPBE. On average rev-vdW-DF2 put the 7 from the gas 0.56 eV (77%) too low, the 5 splittings on the surface 0.29 eV (31%) too low and the 3 recombinations 0.28 eV (22%) too high. In rev-vdW-DF2, 29 differences between them of over 0.2 eV (0.87 on average) were 58% off, and 86% had the right sign. So rev-vdW-DF2 missed our pass mark (0.2 eV and 25%, with differences under 50% off and 85% right in sign). RPBE met it. Trends between faces are barely tested. No measured case had a halogen, a precursor or a large ligand, or was on Mo or a silicide.", "A random 162 steps were searched again on PET-MAD alone, about three times as hard and from another seed. In rev-vdW-DF2 its top was over 0.1 eV lower (about 14% of a typical barrier) in 24, and that much higher in 11. Only 10 of the lower ones were converged saddles that lead to the products, and those were at most 0.5 eV lower.", "As a test of the program alone, VASP made r²SCAN+rVV10 single points on the same structures for 1099 steps of smaller fragments without spin. Its barriers differed from our DFT code's by a mean 0.004 eV (0.6% of their mean size), and by at most 0.03."], "outcome": "On the lowest proposed path DFT found no saddle, and its start relaxed straight to the products. The top is no stationary point: DFT relaxed it with its reacting coordinates held where PET-MAD's path was highest, and with springs on any other bond within the adsorbate that was about to part.", "top_above_the_reactants_eV": {"rev-vdW-DF2": -0.02, "r²SCAN+rVV10": 0.01, "optB88-vdW": -0.07, "RPBE": -0.02, "range": "0.08 eV, of values near zero (0.08 eV without RPBE)"}, "top_above_the_free_molecule_eV": {"rev-vdW-DF2": -1.94, "r²SCAN+rVV10": -2.01, "optB88-vdW": -1.96, "RPBE": -0.73, "range": "1.28 eV, 77% of their mean size (0.07 eV without RPBE)", "signs": "agree"}, "reaction_energy_eV": {"rev-vdW-DF2": -0.8, "r²SCAN+rVV10": -0.84, "optB88-vdW": -0.78, "RPBE": -1.02, "range": "0.24 eV, 28% of their mean size (0.06 eV without RPBE)", "signs": "agree"}, "rates": {"about": "By transition-state theory, at kT/h over the highest in free energy of the top and the two sides, with no tunnelling, diffusion or count of equivalent paths. Where two fragments meet, a constant is per site, and is to be multiplied by both coverages. The adsorbate's atoms vibrate harmonically on a rigid slab, with imaginary modes and those under 50 cm⁻¹ raised to that, which understates the entropy of what is loosely bound.", "°C": [200, 300, 400], "forward": {"rev-vdW-DF2_zero_point_change_to_the_top_eV": 0.01, "rev-vdW-DF2_prefactor_over_the_top_at_300_°C_per_s": "6.5e+12", "log10_rate_constant_per_s": {"rev-vdW-DF2": [12.9, 12.9, 12.9], "r²SCAN+rVV10": [12.6, 12.7, 12.7], "optB88-vdW": [13.0, 13.1, 13.1], "RPBE": [13.0, 12.9, 12.9], "range": [0.4, 0.4, 0.4], "range_without_RPBE": [0.4, 0.4, 0.4]}}, "backward": {"rev-vdW-DF2_zero_point_change_to_the_top_eV": 0.04, "rev-vdW-DF2_prefactor_over_the_top_at_300_°C_per_s": "5.3e+12", "log10_rate_constant_per_s": {"rev-vdW-DF2": [3.9, 5.4, 6.5], "r²SCAN+rVV10": [3.2, 4.8, 6.0], "optB88-vdW": [4.2, 5.8, 6.9], "RPBE": [1.7, 3.6, 5.0], "range": [2.5, 2.2, 1.9], "range_without_RPBE": [1.0, 1.0, 0.9]}}, "from_the_gas": {"about": "Of an ideal gas that is trapped at every collision, and then either leaves or takes this step, on 15 sites a nm².", "collisions_per_site_and_s_at_10_Pa": [8500.0, 7700.0, 7100.0], "log10_chance_per_collision": {"rev-vdW-DF2": [0.0, 0.0, 0.0], "r²SCAN+rVV10": [0.0, 0.0, 0.0], "optB88-vdW": [0.0, 0.0, 0.0], "RPBE": [0.0, -0.1, -0.4], "range": [0.0, 0.1, 0.4], "range_without_RPBE": [0.0, 0.0, 0.0]}}}, "in_rev-vdW-DF2": {"apart": {"SiH3OCH(CH3)2*": "O to 1 Ti; Si to 2 Ti; H to 1 Ti", "CH3CH(CH3)O*": "O to 1 Ti", "SiH3*": "Si to 3 Si and 2 Ti; H to 1 Ti (×2)"}, "along_the_path": {"top": {"eV_against_the_top_on_the_structures_mesh": 0.0, "parting_O11–Si12_Å": 2.11, "bonded": "O to 1 Ti; Si to 1 Si and 2 Ti; H to 1 Ti"}, "after": {"eV_against_the_top_on_the_structures_mesh": -0.25, "parting_O11–Si12_Å": 3.08, "bonded": "O to 1 Ti; Si to 1 Si and 1 Ti; H to 1 Ti"}}, "at_the_top": {"bonds_to_the_slab_Å": {"O11–Ti(s)": [1.9], "Si12–Si(s)": [2.46], "Si12–Ti(s)": [2.87, 3.08], "H15–Ti(s)": [1.86]}, "own_bonds_Å": {"C1–C5": 1.52, "C5–C7": 1.52, "C5–O11": 1.45, "O11–Si12": 2.11, "Si12–H13": 1.49, "Si12–H14": 1.5, "Si12–H15": 1.67}, "bader_charge_e": -0.64, "bader_charges_e": {"C1": 0.02, "C5": 0.48, "C7": 0.02, "O11": -1.21, "Si12": 1.95}, "work_function_eV": {"clean": 4.38, "with_it": 4.17}, "d_band_centre_of_the_bonded_atoms_when_clean_eV": 0.95, "largest_move_of_a_slab_atom_Å": 0.16, "wavenumbers_cm-1": "125i 27 61 72 110 115 159 239 240 268 325 405 423 442 487 522 774 828 879 901 903 915 925 1089 1121 1154 1182 1308 1330 1347 1363 1424 1426 1437 1448 1518 2107 2140 2901 2933 2938 3002 3008 3020 3024", "structure_Å": "C1 0.00 0.00 3.48; H2 0.42 -1.01 3.34; H3 0.23 0.34 4.50; H4 0.49 0.68 2.77; C5 -1.50 0.00 3.25; H6 -1.98 -0.71 3.95; C7 -2.14 1.37 3.39; H8 -1.67 2.09 2.69; H9 -1.99 1.75 4.42; H10 -3.21 1.33 3.18; O11 -1.76 -0.51 1.92; Si12 -3.35 -1.88 1.76; H13 -4.14 -0.90 2.55; H14 -2.52 -2.79 2.61; H15 -4.63 -2.94 1.73; Ti(s) -1.33 -0.25 0.08; Si(s) -2.77 -2.26 -0.60; Ti(s) -4.94 -3.46 -0.02"}}, "notes": ["Another path has a saddle in rev-vdW-DF2, at +0.47 eV from this top.", "In optB88-vdW the top lies below the reactants or the products, so the barrier is only the rise to the higher of those."], "run_times": ["a search for a fragment's poses with the learned potential PET-MAD (87 atoms): 1,244 s on 16 vCPUs (Intel Xeon).", "a search for a step's saddles with the learned potential PET-MAD (87 atoms): 924 s on 16 vCPUs (Intel Xeon).", "rev-vdW-DF2 search for a saddle and its ends in our DFT code, with the learned potential PET-MAD choosing the steps, 2 runs (87 atoms): 178 to 836 s each on 16 vCPUs (AMD EPYC, Intel Xeon).", "rev-vdW-DF2 relaxation of a slab in our DFT code (72 atoms): 31 s on 16 vCPUs (AMD EPYC).", "rev-vdW-DF2 single point on a slab in our DFT code, with a search for lower electronic states, 3 runs (72 to 87 atoms): 14 to 344 s each on 16 vCPUs (AMD EPYC).", "r²SCAN+rVV10 single point on a slab in our DFT code, with a search for lower electronic states, 2 runs (72 to 87 atoms): 104 to 152 s each on 16 vCPUs (AMD EPYC).", "optB88-vdW single point on a slab in our DFT code, with a search for lower electronic states, 2 runs (72 to 87 atoms): 31 to 40 s each on 16 vCPUs (AMD EPYC).", "RPBE single point on a slab in our DFT code, with a search for lower electronic states, 2 runs (72 to 87 atoms): 27 to 40 s each on 16 vCPUs (AMD EPYC, Intel Xeon).", "searches for saddles and their ends with a learned potential, and not DFT (87 atoms): 30 s on one shared H100.", "rev-vdW-DF2 force constants of an adsorbate by finite differences in our DFT code, 3 runs (87 atoms): 316 to 430 s each on 16 vCPUs (AMD EPYC, Intel Xeon)."]}